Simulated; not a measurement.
{"formula": "Rb2CuHgBr5", "space_group": "Cmc2_1", "property": "Bader charges", "method": {"name": "r²SCAN+rVV10, with Bader's analysis of the density", "program": "our DFT code", "known_error": "In our tests on over 100 crystals, our DFT code's and VASP's mean charges of an element differed by 0.01 e in the median, and by about 0.3 e at most, in perchlorates, where our DFT code's match a calculation with all the electrons."}, "notes": ["Sites are numbered by element in the order of the structure's list, and are given only where an element's atoms differ by 0.05 e or more.", "A Bader charge is not an oxidation state: in a salt it's usually smaller, and in an alloy it also counts how the atoms share the space.", "Our own script averages the atoms' charges, and gives any maximum of the density on a bond between two like atoms of a non-metal or metalloid to those atoms.", "The values leave out spin–orbit coupling.", "The remaining notes are on the crystal's structure and ground state.", "r²SCAN binds monovalent Cu in halides too weakly against divalent Cu and the metal, by 0.3 to 0.5 eV for each Cu atom in our tests against measurement. So it makes the real CuCl, CuBr and CuI unstable, and halides with less Cu too stable.", "r²SCAN+rVV10 puts Cu's and Ag's filled d levels too high, so such a compound's gap is typically 1 to 2 eV too narrow, and can close."], "structure": {"cell": {"a": 4.33, "b": 18.998, "c": 13.745}, "sites": [["Rb", "4a", 0, 0.1183, 0], ["Rb", "4a", 0, 0.1296, 0.3747], ["Cu", "4a", 0, 0.4401, 0.2823], ["Hg", "4a", 0, 0.2047, 0.6745], ["Br", "4a", 0, 0.0601, 0.6906], ["Br", "4a", 0, 0.2966, 0.0381], ["Br", "4a", 0, 0.3089, 0.3243], ["Br", "4a", 0, 0.3453, 0.6868], ["Br", "4a", 0, 0.4955, 0.9296]], "relaxed_in": "r²SCAN+rVV10", "starting_structure": "a calculated one from the Alexandria database"}, "values": {"mean_charges_e": {"Rb": 0.84, "Cu": 0.53, "Hg": 0.75, "Br": -0.59}, "charges_of_unlike_sites_e": {"Br1": -0.49, "Br2": -0.58, "Br3": -0.6, "Br4": -0.6, "Br5": -0.7}, "mean_basin_volumes_Å3": {"Rb": 27.5, "Cu": 16.4, "Hg": 21.9, "Br": 37.9}}, "ground_state": {"method": "r²SCAN+rVV10", "program": "our DFT code", "energy_above_hull_meV_per_atom": 21, "magnetic_order": "none"}, "run_times": {"this_property": ["Our DFT code, r²SCAN+rVV10 single point with Bader charges (18 atoms, 80 k-points): 37 s on 16 vCPUs (Intel Xeon)."]}}